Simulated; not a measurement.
{"property": "hyperfine couplings of a paramagnetic defect, as ESR and ENDOR would see them", "host": "wurtzite AlN", "formula": "AlN", "defect": "Be on a site of Al next to Ti on a site of Al", "symbol": "Be_Al–Ti_Al", "charge": 1, "spin_S": "1/2", "method": "Every coupling is calculated by DFT, and not measured, in the plane-wave PAW program VASP 6.6.1 (a patched build), with the tensors as in Szász, Hornos, Marsman and Gali (Phys. Rev. B 88, 075202). Each is under its method's name: the screened hybrid HSE06; DD-PBE0, an unscreened hybrid with a share of 1/ε∞ = 0.236 of exact exchange (with ε∞ from r²SCAN in our DFT code); the meta-GGA r²SCAN; or the GGA PBEsol. With less exact exchange a trapped carrier tends to spread further. The cell has 160 sites, on r²SCAN's lattice from our DFT code, with the Γ point alone, a cutoff of 400 eV and the PAW files Al_GW, Be_sv, N and Ti_sv. The starting structure and the spin came from an earlier search over sites, shapes and spins, in r²SCAN and HSE06 in our DFT code. HSE06 relaxed it at that spin, aiming at forces under 0.05 eV/Å. Each method was then made self-consistent at that one structure and spin, from HSE06's orbitals. To show the one k-point's error, which is probably smaller in the hybrids, PBEsol was also run on a 2×2×2 Monkhorst–Pack mesh. The contact term includes VASP's perturbative term for the core's polarisation at N and Ti, which VASP finds with a GGA's potential in every method. It leaves out the frozen core's polarisation at Al. The calculation is scalar-relativistic, with no spin–orbit coupling, and so has no g shift and no orbital term. It has no vibrations either. Nuclear spins, moments and abundances are from EasySpin's table, after Stone (IAEA INDC(NDS)-0658 and 0650).", "lab_check": "For nuclei other than transition-metal guests' own, the method passed its check against 73 measured couplings of 45 centres: HSE06's median error in a coupling's size was 7%, with 65 within 30%. DD-PBE0's was 7%, r²SCAN's 10% and PBEsol's 19%. HSE06's median error in 16 measured quadrupole couplings' sizes was 8%, and 58 of 71 centres had the point group of their source's model. Signs weren't checked, and many of the measured values were read from abstracts or from others' tables. Another 8 measured centres have no finished calculation.", "known_error": "In tests in HSE06 on a few centres, the largest coupling of the atom with the most spin changed by up to 7% in a cell twice as large (5 centres, in SiC, AlN, Si₃N₄ and HfO₂), by up to 3% with a higher cutoff and finer grids (9 centres), and by under 1% when relaxed further (10). In the first two of those tests, weaker couplings changed by up to 11% and 6%. All of those were at the Γ point. For five more centres in smaller cells of InGaZnO₄, In₂O₃ and ZnO, three of them at a mean-value point, the higher cutoff and finer grids changed none by over 4%. In narrower gaps the spin reaches further, and the errors are larger: for Se⁺ in Si, in PBEsol, 512 sites on a mesh changed the nearest Si's coupling by about 20%, and a weaker one by over a factor of two. Each PAW file was tested on a few small radicals or free ions, against all-electron X2C in PySCF in the same functional, with the coupling's operator by our own code. Each isotope below has VASP's error in a for the worst test with s-like spin, and for the worst with pure p or d spin, whose a comes from polarisation alone, where there was such a test. Those errors are percentages of the all-electron HSE06 value, and a positive one lies on the side away from zero. With p or d spin, much of r²SCAN's and PBEsol's difference from HSE06 in a is this error in the core's treatment, so b and the atoms' spins compare the functionals more fairly. The field gradients weren't tested in that way. Quadrupole couplings of B, Zn, Ga, Ge and In may be somewhat off. Searching 61 defects again, with three times the random moves, found a lower state at 7 of their 183 stable charges (4%).", "definitions": "Couplings are for H = S·A·I, with the state's whole spin S, and include the sign of the isotope's magnetic moment. The isotropic part a is the contact term. The axial part b is half of the dipolar principal value of largest size, so an axial tensor has a + 2b along its axis and a − b across it. At g = 2, 28.0 MHz splits a line by 1 mT. Vzz is the electric field gradient's principal value of largest size, and η is |Vxx − Vyy|/|Vzz|. In the methods other than HSE06, b and Vzz are from the principal values whose axes lie nearest to HSE06's. An atom's spin is the net spin, in electrons, of all the space that is nearer to it than to any other atom, so a vacancy's is shared among its neighbours. The parts by angular momentum are those within its PAW sphere, which misses much of a diffuse orbital and can take in some of a neighbour's. Places are in Å from the defect's middle. They and the axes are in the Cartesian frame of the primitive cell below. A small v is a vacancy.", "notes": ["The quadrupole coupling of Al may be somewhat too small, through its PAW file.", "The quadrupole coupling of Be may be somewhat too large, through its PAW file.", "In r²SCAN the a of Be is a little rough. "], "structure_in_HSE06": {"in_words": "One Ti lies on a 4-fold site of Al, with 4 N at 1.91 Å. One Be lies 0.42 Å from a 4-fold site of Al, with 3 N at 1.70 to 1.78 Å. Those two atoms are 2.80 Å apart.", "atoms_as_element_x_y_z_spin": ["Ti 0.80 0.46 -1.05 0.00", "Be -0.80 -0.46 1.05 0.01", "N -0.76 -2.15 0.89 0.03", "N -2.24 0.42 0.89 0.03", "N 0.73 0.42 0.86 0.01", "N -0.78 -0.45 -1.62 0.00", "N 2.38 -0.45 -1.62 0.00", "N 0.80 2.29 -1.62 0.00", "N -0.75 -0.43 3.62 0.77"]}, "spin_on_all_atoms_by_element": {"HSE06": {"Al": 0.01, "Be": 0.01, "N": 0.98, "Ti": 0.0}, "DD-PBE0": {"Al": 0.01, "Be": 0.01, "N": 0.98, "Ti": 0.0}, "r²SCAN": {"Al": 0.0, "Be": 0.01, "N": 0.99, "Ti": 0.01}, "PBEsol": {"Al": 0.02, "Be": 0.01, "N": 0.96, "Ti": 0.01}, "PBEsol on the mesh": {"Al": 0.02, "Be": 0.01, "N": 0.96, "Ti": 0.01}}, "isotopes": {"⁹Be": {"I": "3/2", "γ/2π_MHz/T": -5.983, "Q_barn": 0.0529, "natural_abundance_percent": 100.0, "tests_on_radicals": {"with s-like spin": {"all_electron_a_in_HSE06_MHz": -180, "VASP's_error_percent": {"HSE06": 0, "r²SCAN": -8, "PBEsol": 1}}, "VASP's_error_in_b_in_HSE06_percent": -4}}, "⁴⁷Ti": {"I": "5/2", "γ/2π_MHz/T": -2.404, "Q_barn": 0.302, "natural_abundance_percent": 7.44, "tests_on_radicals": {"with pure d spin": {"all_electron_a_in_HSE06_MHz": 54.8, "VASP's_error_percent": {"HSE06": 21, "r²SCAN": -7}}, "with s-like spin": {"all_electron_a_in_HSE06_MHz": -40.1, "VASP's_error_percent": {"HSE06": -18, "r²SCAN": 28, "PBEsol": -20}}, "VASP's_error_in_b_in_HSE06_percent": 6}}, "¹⁴N": {"I": "1", "γ/2π_MHz/T": 3.078, "Q_barn": 0.02044, "natural_abundance_percent": 99.632, "tests_on_radicals": {"with s-like spin": {"all_electron_a_in_HSE06_MHz": 127, "VASP's_error_percent": {"HSE06": 2, "r²SCAN": 13, "PBEsol": 5}}, "with pure p spin": {"all_electron_a_in_HSE06_MHz": 26.2, "VASP's_error_percent": {"HSE06": 6, "r²SCAN": 67, "PBEsol": 22}}, "VASP's_error_in_b_in_HSE06_percent": 3}}, "²⁷Al": {"I": "5/2", "γ/2π_MHz/T": 11.103, "Q_barn": 0.1466, "natural_abundance_percent": 100.0, "tests_on_radicals": {"with s-like spin": {"all_electron_a_in_HSE06_MHz": 640, "VASP's_error_percent": {"HSE06": -1, "r²SCAN": -5, "PBEsol": 0}}, "with pure p spin": {"all_electron_a_in_HSE06_MHz": -118, "VASP's_error_percent": {"HSE06": 4, "r²SCAN": 11, "PBEsol": -4}}, "VASP's_error_in_b_in_HSE06_percent": 0}}}, "about_the_shells": "No symmetry was imposed on the runs. The approximate point group has those of the crystal's operations that keep the nearby atoms within 0.07 Å (0.2 Å in a flexible network, if its bonds match), and the main spins and their couplings within 15%, in HSE06 or on a mesh if one was run. Spins and tensors are averaged over it, since the supercell and its k-point often have less symmetry than the defect. Where they split like nuclei by more than that, the group found is too low. A shell is the nuclei of one element that lie about as far from the defect's middle and whose principal values match within about 5% of the largest, by symmetry or by chance. Its values are their mean, and its place, neighbours and axis are those of one of them. Only the defect's own atoms, those with the most spin and the most strongly coupled are given, and none that lies nearly as close to the defect's image in the next cell. The values are for one frozen structure, whose spin can be gathered on fewer atoms than ESR finds. A real centre that hops or tunnels between like distortions shows their average, and one on another of the host's sites may differ.", "approximate_point_group": "Cs", "shells": [{"nucleus": "⁹Be", "count": 1, "role": "the defect's own", "place_Å": "-0.80 -0.46 1.05", "from_the_nearest_atom_with_the_most_spin_Å": 2.56, "neighbours": "3 N at 1.70 to 1.78 Å", "spin_on_each_atom": {"HSE06": 0.01, "DD-PBE0": 0.01, "r²SCAN": 0.007, "PBEsol": 0.011, "PBEsol on the mesh": 0.011}, "spin_in_its_sphere_in_HSE06": {"s": -0.001, "p": -0.001}, "isotropic_a_MHz": {"HSE06": 1.8, "DD-PBE0": 1.77, "r²SCAN": 2.32, "PBEsol": -0.26, "PBEsol on the mesh": -0.22}, "axial_b_MHz": {"HSE06": -0.65, "DD-PBE0": -0.64, "r²SCAN": -0.57, "PBEsol": -0.47, "PBEsol on the mesh": -0.48}, "principal_values_in_HSE06_MHz": [2.5, 2.41, 0.51], "axis_of_b_in_HSE06": "0.05 0.03 1.00", "quadrupole_coupling_eQVzz/h_MHz": {"HSE06": 1.95, "DD-PBE0": 1.95, "r²SCAN": 1.88, "PBEsol": 1.8, "PBEsol on the mesh": 1.81}, "η_in_HSE06": 0.35}, {"nucleus": "⁴⁷Ti", "count": 1, "role": "the defect's own", "place_Å": "0.80 0.46 -1.05", "from_the_nearest_atom_with_the_most_spin_Å": 5.0, "neighbours": "4 N at 1.91 Å", "spin_on_each_atom": {"HSE06": 0.004, "DD-PBE0": 0.004, "r²SCAN": 0.005, "PBEsol": 0.006, "PBEsol on the mesh": 0.005}, "spin_in_its_sphere_in_HSE06": {"s": 0.001, "d": 0.004}, "isotropic_a_MHz": {"HSE06": -1.89, "DD-PBE0": -1.92, "r²SCAN": -2.58, "PBEsol": -2.13, "PBEsol on the mesh": -2.36}, "core's_part_of_a_in_HSE06_MHz": 0.17, "axial_b_MHz": {"HSE06": -0.14, "DD-PBE0": -0.15, "r²SCAN": -0.16, "PBEsol": -0.18, "PBEsol on the mesh": -0.18}, "principal_values_in_HSE06_MHz": [-2.17, -1.76, -1.72], "axis_of_b_in_HSE06": "0.19 0.11 0.98", "quadrupole_coupling_eQVzz/h_MHz": {"HSE06": 12.3, "DD-PBE0": 12.4, "r²SCAN": 12.5, "PBEsol": 11.9, "PBEsol on the mesh": 11.9}, "η_in_HSE06": 0.0}, {"nucleus": "¹⁴N", "count": 1, "role": "the one with the most spin in HSE06", "place_Å": "-0.75 -0.43 3.62", "neighbours": "3 Al at 1.89 Å", "spin_on_each_atom": {"HSE06": 0.769, "DD-PBE0": 0.766, "r²SCAN": 0.731, "PBEsol": 0.61, "PBEsol on the mesh": 0.621}, "spin_in_its_sphere_in_HSE06": {"s": 0.018, "p": 0.489}, "isotropic_a_MHz": {"HSE06": 21.9, "DD-PBE0": 21.4, "r²SCAN": 42.8, "PBEsol": 15.2, "PBEsol on the mesh": 15.6}, "core's_part_of_a_in_HSE06_MHz": -35.1, "axial_b_MHz": {"HSE06": 35.4, "DD-PBE0": 35.3, "r²SCAN": 34.3, "PBEsol": 28.0, "PBEsol on the mesh": 28.5}, "principal_values_in_HSE06_MHz": [92.7, -13.5, -13.4], "axis_of_b_in_HSE06": "0.00 0.00 1.00", "quadrupole_coupling_eQVzz/h_MHz": {"HSE06": 5.79, "DD-PBE0": 5.78, "r²SCAN": 5.5, "PBEsol": 4.64, "PBEsol on the mesh": 4.71}, "η_in_HSE06": 0.0}, {"nucleus": "²⁷Al", "count": 1, "place_Å": "0.85 0.49 3.98", "from_the_nearest_atom_with_the_most_spin_Å": 1.89, "neighbours": "4 N at 1.87 to 1.89 Å", "spin_on_each_atom": {"HSE06": -0.001, "DD-PBE0": -0.001, "r²SCAN": -0.003, "PBEsol": 0.001, "PBEsol on the mesh": 0.001}, "spin_in_its_sphere_in_HSE06": {"s": -0.003, "p": -0.005, "d": 0.004}, "isotropic_a_MHz": {"HSE06": -27.7, "DD-PBE0": -27.5, "r²SCAN": -27.7, "PBEsol": -21.9, "PBEsol on the mesh": -21.9}, "axial_b_MHz": {"HSE06": 1.13, "DD-PBE0": 1.13, "r²SCAN": 0.85, "PBEsol": 0.85, "PBEsol on the mesh": 0.9}, "principal_values_in_HSE06_MHz": [-29.2, -28.4, -25.4], "axis_of_b_in_HSE06": "0.87 0.50 0.03", "quadrupole_coupling_eQVzz/h_MHz": {"HSE06": 4.45, "DD-PBE0": 4.44, "r²SCAN": 4.21, "PBEsol": 4.16, "PBEsol on the mesh": 4.12}, "η_in_HSE06": 0.14}, {"nucleus": "²⁷Al", "count": 2, "place_Å": "-0.75 -2.29 3.98", "from_the_nearest_atom_with_the_most_spin_Å": 1.89, "neighbours": "4 N at 1.87 to 1.90 Å", "spin_on_each_atom": {"HSE06": -0.002, "DD-PBE0": -0.002, "r²SCAN": -0.003, "PBEsol": 0.0, "PBEsol on the mesh": 0.0}, "spin_in_its_sphere_in_HSE06": {"s": -0.003, "p": -0.005, "d": 0.004}, "isotropic_a_MHz": {"HSE06": -27.3, "DD-PBE0": -27.2, "r²SCAN": -27.3, "PBEsol": -21.6, "PBEsol on the mesh": -21.7}, "axial_b_MHz": {"HSE06": 1.06, "DD-PBE0": 1.06, "r²SCAN": 0.79, "PBEsol": 0.78, "PBEsol on the mesh": 0.8}, "principal_values_in_HSE06_MHz": [-28.8, -28.0, -25.2], "axis_of_b_in_HSE06": "0.01 1.00 -0.03", "quadrupole_coupling_eQVzz/h_MHz": {"HSE06": 4.87, "DD-PBE0": 4.87, "r²SCAN": 4.65, "PBEsol": 4.62, "PBEsol on the mesh": 4.61}, "η_in_HSE06": 0.31}, {"nucleus": "¹⁴N", "count": 1, "place_Å": "0.80 0.46 5.88", "from_the_nearest_atom_with_the_most_spin_Å": 2.89, "neighbours": "4 Al at 1.89 Å", "spin_on_each_atom": {"HSE06": 0.043, "DD-PBE0": 0.044, "r²SCAN": 0.05, "PBEsol": 0.059, "PBEsol on the mesh": 0.059}, "spin_in_its_sphere_in_HSE06": {"s": 0.002, "p": 0.032}, "isotropic_a_MHz": {"HSE06": 3.55, "DD-PBE0": 3.48, "r²SCAN": 4.51, "PBEsol": 2.36, "PBEsol on the mesh": 2.23}, "core's_part_of_a_in_HSE06_MHz": -2.37, "axial_b_MHz": {"HSE06": 2.53, "DD-PBE0": 2.55, "r²SCAN": 2.86, "PBEsol": 3.17, "PBEsol on the mesh": 3.13}, "principal_values_in_HSE06_MHz": [8.62, 1.04, 1.0], "axis_of_b_in_HSE06": "0.51 0.29 0.81", "quadrupole_coupling_eQVzz/h_MHz": {"HSE06": 0.22, "DD-PBE0": 0.22, "r²SCAN": 0.26, "PBEsol": 0.34, "PBEsol on the mesh": 0.31}, "η_in_HSE06": 0.26}, {"nucleus": "¹⁴N", "count": 2, "place_Å": "-2.31 0.46 5.87", "from_the_nearest_atom_with_the_most_spin_Å": 2.89, "neighbours": "4 Al at 1.89 to 1.90 Å", "spin_on_each_atom": {"HSE06": 0.043, "DD-PBE0": 0.043, "r²SCAN": 0.048, "PBEsol": 0.057, "PBEsol on the mesh": 0.057}, "spin_in_its_sphere_in_HSE06": {"s": 0.002, "p": 0.032}, "isotropic_a_MHz": {"HSE06": 3.5, "DD-PBE0": 3.43, "r²SCAN": 4.41, "PBEsol": 2.31, "PBEsol on the mesh": 2.23}, "core's_part_of_a_in_HSE06_MHz": -2.31, "axial_b_MHz": {"HSE06": 2.48, "DD-PBE0": 2.49, "r²SCAN": 2.78, "PBEsol": 3.04, "PBEsol on the mesh": 3.05}, "principal_values_in_HSE06_MHz": [8.45, 1.05, 1.01], "axis_of_b_in_HSE06": "-0.51 0.30 0.81", "quadrupole_coupling_eQVzz/h_MHz": {"HSE06": 0.2, "DD-PBE0": 0.2, "r²SCAN": 0.24, "PBEsol": 0.32, "PBEsol on the mesh": 0.3}, "η_in_HSE06": 0.48}, {"nucleus": "²⁷Al", "count": 1, "place_Å": "-0.75 -0.43 6.46", "from_the_nearest_atom_with_the_most_spin_Å": 2.84, "neighbours": "4 N at 1.89 to 1.90 Å", "spin_on_each_atom": {"HSE06": -0.003, "DD-PBE0": -0.003, "r²SCAN": -0.004, "PBEsol": -0.002, "PBEsol on the mesh": -0.001}, "spin_in_its_sphere_in_HSE06": {"s": 0.001, "p": -0.002, "d": -0.001}, "isotropic_a_MHz": {"HSE06": 6.75, "DD-PBE0": 6.92, "r²SCAN": 7.34, "PBEsol": 8.16, "PBEsol on the mesh": 9.25}, "axial_b_MHz": {"HSE06": 0.41, "DD-PBE0": 0.41, "r²SCAN": 0.39, "PBEsol": 0.48, "PBEsol on the mesh": 0.5}, "principal_values_in_HSE06_MHz": [7.57, 6.35, 6.34], "axis_of_b_in_HSE06": "0.00 0.00 1.00", "quadrupole_coupling_eQVzz/h_MHz": {"HSE06": 1.43, "DD-PBE0": 1.43, "r²SCAN": 1.49, "PBEsol": 1.57, "PBEsol on the mesh": 1.54}, "η_in_HSE06": 0.11}], "agreement_between_methods": {"about": "Each is against HSE06. The overlap is 1 − Σ|s − s′|/Σ(|s| + |s′|) over all atoms, and is 1 where their spins are the same. The counts and the mean are over the shells above that have a principal value of 5 MHz or more in HSE06, and the mean is of the changes' sizes, in the principal value whose axis lies nearest to that of HSE06's largest. DD-PBE0 has nearly HSE06's share of exact exchange in this host, so their agreement is little test.", "DD-PBE0": {"overlap_of_the_atoms'_spins": 1.0, "shells_with_the_same_sign_of_a": "6 of 6", "same_strongest_shell": true, "mean_change_in_the_largest_principal_value_percent": 1}, "r²SCAN": {"overlap_of_the_atoms'_spins": 0.95, "shells_with_the_same_sign_of_a": "6 of 6", "same_strongest_shell": true, "mean_change_in_the_largest_principal_value_percent": 11}, "PBEsol": {"overlap_of_the_atoms'_spins": 0.84, "shells_with_the_same_sign_of_a": "6 of 6", "same_strongest_shell": true, "mean_change_in_the_largest_principal_value_percent": 15}}, "host_crystal": {"space_group": "P6_3mc", "primitive_cell_Å": ["3.1071 0.0000 0.0000", "-1.5536 2.6908 0.0000", "0.0000 0.0000 4.9789"], "supercell_matrix": [[-4, 0, 0], [1, -2, 2], [2, 5, 0]], "nearest_image_Å": 12.4}, "run_times": ["a rough start in PBEsol or PBEsol+U, an HSE06 relaxation, and the couplings in HSE06 and then in the three other methods, and in PBEsol on a mesh, in VASP (160 atoms): 6,290 s on 16 vCPUs (AMD EPYC)."]}